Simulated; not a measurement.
{"formula": "Cs2CoVSe4", "space_group": "Fddd", "property": "electric field gradients and quadrupole couplings", "method": {"name": "r²SCAN+rVV10", "program": "dft", "known_error": "In our tests on 74 crystals, none a known magnet or with a U, 83 quadrupole couplings lay typically 10% from the measured ones, but small ones can be far off, and in four salts with nearly degenerate d orbitals Fe's Mössbauer splittings were mostly 1.6 to 3 times too large."}, "notes": ["The gradients are for atoms at rest. Vzz is the tensor's principal value of largest size. A coupling is the size of eQVzz/h, for the isotope's tabulated quadrupole moment Q (Stone, IAEA, INDC(NDS)-0833, 2021).", "The gradients are those of the magnetic state, whose order, uneven filling of the orbitals or slight distortion can give a site a gradient or an asymmetry that the structure's symmetry forbids. Where it makes a site's atoms differ, the largest is given. An NQR line leaves out the hyperfine field of that order, which would split it.", "The remaining notes are on the crystal's structure and ground state.", "r²SCAN's large moments can open a gap in a chalcogenide or pnictide of Fe, Co or Ni that is really a metal, as FeSe is, though a real gap may also be over twice as wide.", "r²SCAN+rVV10 can choose the wrong magnetic order, or give one to a crystal that really has none."], "caution": "The crystal's structure or ground state is in some doubt; see the notes after the results.", "structure": {"origin_choice": 2, "cell": {"a": 5.646, "b": 14.284, "c": 25.046}, "sites": [["Cs", "16g", 0.125, 0.125, 0.447], ["Co", "8a", 0.125, 0.125, 0.125], ["V", "8b", 0.125, 0.125, 0.625], ["Se", "32h", 0.1174, 0.2825, 0.9276]], "relaxed_in": "r²SCAN+rVV10", "starting_structure": "a guess, made by putting other elements into another crystal's structure, and relaxing or resizing it with learned potentials"}, "values": {"sites": {"Cs": {"Vzz_1e21_V_per_m2": -1.83, "asymmetry": 0.67, "isotope": "133Cs", "quadrupole_coupling_size_MHz": 0.151, "highest_NQR_line_MHz": 0.031}, "Co": {"Vzz_1e21_V_per_m2": 7.29, "asymmetry": 0.29, "isotope": "59Co", "quadrupole_coupling_size_MHz": 74.1, "highest_NQR_line_MHz": 15.7}, "V": {"Vzz_1e21_V_per_m2": -2.59, "asymmetry": 0.41, "Vzz_axis": "at 44° to its shortest bond (to Se)", "isotope": "51V", "quadrupole_coupling_size_MHz": 3.25, "highest_NQR_line_MHz": 0.685}, "Se": {"Vzz_1e21_V_per_m2": 4.25, "asymmetry": 0.26}}}, "ground_state": {"method": "r²SCAN+rVV10", "program": "dft", "energy_above_hull_meV_per_atom": 0, "magnetic_order": "antiferromagnetic", "kind_of_order_is_decided_in_this_method": false}, "notes_on_the_results": {"notes": ["By Löwdin's projections, V's d orbitals hold 3.82 electrons, and dxy + dx²−y² − (dxz + dyz)/2 − dz² is −0.07, with z along the axis of Vzz. These counts move charge from anions to cations, so they compare only between sites with like neighbours, and to about 0.03 electron. A positive imbalance makes Vzz more positive, but uneven p orbitals, which aren't counted, often outweigh it.", "The remaining notes are on the crystal's structure and ground state.", "The magnetic order is undecided, since the lowest states are too close to rank with confidence.", "In its magnetic order, a distortion strains the crystal by up to 1.3% and shifts atoms by up to 0.08 Å, which is averaged out in the structure that is given."]}, "run_times": {"this_property": ["r²SCAN+rVV10 single point with electric field gradients (32 atoms, 60 k-points, spin-polarised): 5.5 min on 16 vCPUs (Intel Xeon).", "r²SCAN+rVV10 single point (32 atoms, 60 k-points, spin-polarised): 5.0 min on 16 vCPUs (Intel Xeon).", "Together these used 2.8 vCPU-hours."]}}